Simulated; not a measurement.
{"series": "Hf0.5Zr0.5O2 with n Si on cation sites, in a cell of 32 formula units, as a (111) film at 0% strain", "what_changes": "the number n", "about": "These values are gathered from the members' own records, and the series may have further members that aren't given here. A pair of members is compared in the methods that have both. The methods disagree on it if two put it in opposite orders, each by more than any stated margin, and it's otherwise too close to tell if one is within that margin. Signs are counted likewise. A percentage is null where the mean size is within the margin. Agreement between methods doesn't show that they're right.", "quantities": [{"quantity": "the monoclinic (P2₁/c) phase's energy over that of the polar phase in the film's named orientation, in meV per formula unit"}, {"quantity": "the tetragonal (P4₂/nmc) phase's energy over that of the polar phase in the film's named orientation, in meV per formula unit"}, {"quantity": "the best-oriented polar phase's energy over that of the polar phase in the film's named orientation, in meV per formula unit"}, {"quantity": "the polar phase's gap, in eV", "methods_and_checks": ["DFT, from structures that the learned potential PET-MAD proposed. Each semilocal functional has its own relaxations, and any other method is a single point on those of r²SCAN+rVV10. A film is a bulk cell, strained from its own composition's stress-free polar phase. The gap counts a defect's level. The nearest checks against measurements follow. The HSE06 gap, against a film of Hf0.5Zr0.5O2: 6% too high on 1 value (mark 10%). This met our marks."], "agreement": {"margin": 0.03, "all methods": {"on_each_pair's_order": {"agree": 1, "disagree": 0}}, "r²SCAN against r²SCAN+rVV10": {"on_each_pair's_order": {"agree": 1, "disagree": 0}, "mean_difference": 0.015, "mean_absolute_difference_as_percent_of_the_mean_size": 0.3}, "PBEsol against r²SCAN+rVV10": {"on_each_pair's_order": {"agree": 1, "disagree": 0}, "mean_difference": -0.54, "mean_absolute_difference_as_percent_of_the_mean_size": 11.9}, "LDA against r²SCAN+rVV10": {"on_each_pair's_order": {"agree": 1, "disagree": 0}, "mean_difference": -0.525, "mean_absolute_difference_as_percent_of_the_mean_size": 11.6}, "HSE06 against r²SCAN+rVV10": {"on_each_pair's_order": {"agree": 1, "disagree": 0}, "mean_difference": 1.15, "mean_absolute_difference_as_percent_of_the_mean_size": 25.3}}}, {"quantity": "the barrier to uniform reversal by the tetragonal structure, in meV per formula unit"}, {"quantity": "the barrier to uniform reversal across the cation planes, in meV per formula unit"}, {"quantity": "the barrier on the lowest free path found, in meV per formula unit"}, {"quantity": "the polarisation that reverses by the tetragonal structure, in μC/cm²", "methods_and_checks": ["DFT, from structures that the learned potential PET-MAD proposed. Each semilocal functional has its own relaxations, and any other method is a single point on those of r²SCAN+rVV10. A film is a bulk cell, strained from its own composition's stress-free polar phase. The nearest checks against measurements follow, for r²SCAN+rVV10. The polarisation by the tetragonal route, against spontaneous ones inferred from Y-doped HfO2 films: 12% off on 3 values (mark 20%). This met our marks. That polarisation, against √3 times the remanent one of (111) HfO2 films with Ce, Y or Zr: 2.1 times as large on 5 values (mark 20%); the changes are 46% off; 2 of 2 go the right way. This missed our marks. A remanent value counts only the part of a film that is polar and switches."], "agreement": {"margin": 0.3, "all methods": {"on_each_pair's_order": {"agree": 1, "disagree": 0}}, "r²SCAN against r²SCAN+rVV10": {"on_each_pair's_order": {"agree": 1, "disagree": 0}, "mean_difference": -2.05}, "PBEsol against r²SCAN+rVV10": {"on_each_pair's_order": {"agree": 1, "disagree": 0}, "mean_difference": 1.0, "mean_absolute_difference_as_percent_of_the_mean_size": 2.0}, "LDA against r²SCAN+rVV10": {"on_each_pair's_order": {"agree": 1, "disagree": 0}, "mean_difference": 3.35, "mean_absolute_difference_as_percent_of_the_mean_size": 6.8}}}, {"quantity": "the polarisation that reverses across the cation planes, in μC/cm²", "methods_and_checks": ["DFT, from structures that the learned potential PET-MAD proposed. Each semilocal functional has its own relaxations, and any other method is a single point on those of r²SCAN+rVV10. A film is a bulk cell, strained from its own composition's stress-free polar phase. The nearest checks against measurements follow, for r²SCAN+rVV10. The polarisation by the tetragonal route, against spontaneous ones inferred from Y-doped HfO2 films: 12% off on 3 values (mark 20%). This met our marks. That polarisation, against √3 times the remanent one of (111) HfO2 films with Ce, Y or Zr: 2.1 times as large on 5 values (mark 20%); the changes are 46% off; 2 of 2 go the right way. This missed our marks. A remanent value counts only the part of a film that is polar and switches."], "agreement": {"margin": 0.3, "all methods": {"on_each_pair's_order": {"agree": 1, "disagree": 0}}, "r²SCAN against r²SCAN+rVV10": {"on_each_pair's_order": {"agree": 1, "disagree": 0}, "mean_difference": 1.55, "mean_absolute_difference_as_percent_of_the_mean_size": 2.1}, "PBEsol against r²SCAN+rVV10": {"on_each_pair's_order": {"agree": 1, "disagree": 0}, "mean_difference": -0.7, "mean_absolute_difference_as_percent_of_the_mean_size": 0.9}, "LDA against r²SCAN+rVV10": {"on_each_pair's_order": {"agree": 1, "disagree": 0}, "mean_difference": -1.1, "mean_absolute_difference_as_percent_of_the_mean_size": 1.5}}}]}